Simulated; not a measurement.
{"step": "Ru(tmm)(CO)3* → Ru(CH2C(CH)CH2)(CO)3* + H*", "covered_by": "O*, 16 in the cell, or 10.1 a nm²", "abbreviations": {"tmm": "trimethylenemethane, C4H6"}, "face": "Ru(0001)", "about": "Part of a network of reactions for the thermal atomic layer deposition of Ru on itself. The slab was cut from the crystal at rev-vdW-DF2's lattice (a = 2.711, c = 4.276 Å), and is 6.4 Å thick, with its lowest 50% of atoms held. In rev-vdW-DF2's tests of this slab with Cl, CO and an adatom, a finer k-mesh than the energies' moved an energy of adsorption by up to 0.01 eV (0.5%), a wider cell (where the site was the same) by 0.01 eV (0.6%), and more held layers by 0.07 eV (3.3%), where the percentages are of those energies' mean size.", "method": "Plane-wave PAW DFT in our DFT code. rev-vdW-DF2 made the structures and vibrations, from starts that learned potentials proposed, and r²SCAN+rVV10, optB88-vdW and RPBE are single points on those structures. optB88-vdW is close kin to rev-vdW-DF2, so their agreement shows little. RPBE has no dispersion, so it binds large fragments too weakly, to the slab and to each other. A star marks what is adsorbed. Energies are electronic, with no zero-point energy unless they say so. PET-MAD ran with D3 dispersion. The slab is Ru100, with its lowest 50 atoms held, in a cell of 1.59 nm² by 27.5 Å, with a dipole correction. Its k-mesh is 2×2 shifted for structures and 3×3 shifted for energies, which are extrapolated from a Gaussian smearing of 0.2 eV. Each energy had a search for lower electronic states. rev-vdW-DF2's also tested for a magnet, and the other methods have spin only where it found one. In a bond or a structure the slab's atoms are marked (s) and the layer's (l), and z is from the slab's highest atom under the layer alone. Atoms count as bonded within 1.22 times the sum of their covalent radii plus 0.1 Å, and hollows of different stacking aren't told apart. Wavenumbers are with the slab held still, so by the reduced mass the stretch of a bond to one of its atoms is too low, by up to about half where that atom is much the lighter. The layer is held still too, so the stretch of a heavy atom's bond to one of its light atoms can be several times too low. The layer's copies are spectators, and whatever the equation names is added to them. Every structure has that same count, which stay whole on the slab but are arranged anew, and its energy is taken against the layer alone, as its own search arranged it, which needn't be the lowest way. What is added can squeeze the spectators into the rest of a small cell, which can cost more than on a wide face at this coverage. Only a metal atom that is added, bare or in a complex, may bond to spectators, and not if one of its ligands is their like. Any other bond to one counts as another species, and so as another step. Whether such a layer would form, or last at a process's temperature, isn't tested here. Each reactant and product is at its lowest found, in a cell of its own with the whole layer. But Ru(tmm)(CO)3* was sought by landing the free molecule, so a lower form may lie behind a barrier. A path may pass through such a form, and the values still count from the given one.", "the_layer_alone_in_rev-vdW-DF2": {"copies_by_their_bonds": {"O to 3 Ru": 16}}, "search": "The learned potential PET-MAD began 18 scans and 40 guesses with the bonds half made, tried tops in 64 further arrangements of the spectators, and refined the lowest. DFT tried 3 of its lowest paths, and a lower one may exist. Moves between sites, of the spectators too, are taken to be faster than the step.", "known_errors": ["Against 15 barriers of small molecules on Ru, Rh, Ir and NiAl, derived from measurements (three are those of functionals that match molecular beams, one of them RPBE), the mean absolute error was 0.41 eV (46% of the mean size) in rev-vdW-DF2, 0.50 (55%) in r²SCAN+rVV10, 0.35 (39%) in optB88-vdW and 0.16 (18%) in RPBE. On average rev-vdW-DF2 put the 7 from the gas 0.56 eV (77%) too low, the 5 splittings on the surface 0.29 eV (31%) too low and the 3 recombinations 0.28 eV (22%) too high. In rev-vdW-DF2, 29 differences between them of over 0.2 eV (0.87 on average) were 58% off, and 86% had the right sign. So rev-vdW-DF2 missed our pass mark (0.2 eV and 25%, with differences under 50% off and 85% right in sign). RPBE met it. Trends between faces are barely tested. No measured case had a halogen, a precursor or a large ligand, or was on Mo or a silicide.", "In all 26 whole reactions that were checked against tabulated enthalpies (of metal halides, carbonyls and RuO₄), all four methods put the way from the gaseous precursor to the film too far uphill, by a mean 1.6 to 1.9 eV a molecule (47% to 57% of the mean size). Their spread doesn't show this error, and how it's shared among the steps is unknown.", "That check is of clean faces. Among spectators only two values were checked, water's binding among O on Ru and CO's barrier to burning among O on Rh (with 0.44 of a layer, against the measured 0.5), and the mean absolute error was 0.18 eV (20% of the mean size) in rev-vdW-DF2, 0.33 (37%) in r²SCAN+rVV10, 0.18 (21%) in optB88-vdW and 0.27 (30%) in RPBE. These are too few for a pass.", "A lower arrangement may exist. A fragment that is no step's reactant has seldom had such a start.", "Of 161 random states and tops on covered faces, a search twice as long from another seed found one lower by over 0.1 eV for 29 (18%), by 1.12 eV at most, and only a higher one for 25. It found one for 1 of the 2 that had none.", "In 14 random cases with no spin in the narrower cells, VASP's r²SCAN+rVV10 gave the saddles' heights over their two ends within 0.008 eV of this program's on average (1.0% of their mean size), and 0.04 eV at worst."], "outcome": "The top is a saddle that was converged on DFT's forces, with a negative curvature along its mode. DFT relaxations from its two sides gave the structures before and after it. Those could stop at 0.05 eV/Å, so either may be a shelf and no true minimum.", "top_above_the_reactants_eV": {"covered": {"rev-vdW-DF2": 0.92, "r²SCAN+rVV10": 0.95, "optB88-vdW": 1.04, "RPBE": 1.17, "range": "0.25 eV, 25% of their mean size (0.12 eV without RPBE)"}, "clean": {"rev-vdW-DF2": 0.36, "r²SCAN+rVV10": 0.38, "optB88-vdW": 0.49, "RPBE": 0.59}}, "top_above_the_free_molecule_eV": {"covered": {"rev-vdW-DF2": -0.53, "r²SCAN+rVV10": -1.08, "optB88-vdW": -0.4, "RPBE": 2.27, "range": "3.35 eV, 313% of their mean size (0.68 eV without RPBE)", "signs": "differ, but only by RPBE's"}, "clean": {"rev-vdW-DF2": -3.04, "r²SCAN+rVV10": -3.62, "optB88-vdW": -2.73, "RPBE": -0.48}}, "rise_of_the_top_from_the_clean_face_eV": {"rev-vdW-DF2": 2.51, "r²SCAN+rVV10": 2.53, "optB88-vdW": 2.33, "RPBE": 2.75, "range": "0.42 eV, 17% of their mean size (0.20 eV without RPBE)", "signs": "agree"}, "entrance": "PET-MAD pressed the molecule through the layer onto the slab and lifted it off in several ways, and DFT relaxed only the highest point of the lowest one or two, with the height of its centre held and springs that keep its bonds from stretching far, which can raise it. A point whose layer then moved by over 0.8 Å is passed over, so the easiest way in may be lower. It lay 3.0 Å from the slab, and at 0.28 eV against the free molecule in rev-vdW-DF2. It was still 1.5 Å above the layer there, so that energy probably comes from bending the molecule or rearranging the layer, which weren't told apart. It may be a real cost of getting ready to bind, or may be the search's.", "rates": {"about": "By transition-state theory, at kT/h over the highest in free energy of the top and the two sides, with no tunnelling, diffusion or count of equivalent paths. Where two fragments meet, a constant is per site, and is to be multiplied by both coverages. The adsorbate's atoms vibrate harmonically on a rigid slab, with imaginary modes and those under 50 cm⁻¹ raised to that, which understates the entropy of what is loosely bound. They leave out the layer's own vibrations and the entropy of its arrangements. The products apart have no energy here, so no rise to them is counted.", "°C": [200, 300, 400], "forward": {"rev-vdW-DF2_zero_point_change_to_the_top_eV": -0.14, "rev-vdW-DF2_prefactor_over_the_top_at_300_°C_per_s": "2.7e+12", "log10_rate_constant_per_s": {"rev-vdW-DF2": [4.0, 5.5, 6.6], "r²SCAN+rVV10": [3.7, 5.3, 6.4], "optB88-vdW": [2.7, 4.5, 5.7], "RPBE": [1.4, 3.4, 4.7], "range": [2.6, 2.1, 1.9], "range_without_RPBE": [1.3, 1.0, 0.9]}}, "from_the_gas": {"about": "Of an ideal gas that is trapped at every collision, and then either leaves or takes this step, on 15 sites a nm². It assumes a free way to where the path begins, which may be a ready hole in the layer, so the real chance may be orders of magnitude lower.", "collisions_per_site_and_s_at_10_Pa": [5200.0, 4700.0, 4400.0], "log10_chance_per_collision_if_the_way_in_is_free": {"rev-vdW-DF2": [-0.4, -1.3, -2.0], "r²SCAN+rVV10": [0.0, 0.0, 0.0], "optB88-vdW": [-1.6, -2.4, -2.9], "RPBE": [-30.0, -25.8, -22.9], "range": [30.0, 25.8, 22.9], "range_without_RPBE": [1.6, 2.4, 2.9]}}}, "in_rev-vdW-DF2": {"apart": {"Ru(tmm)(CO)3*": "Ru to 3 Ru; C to 1 Ru (×2)", "H*": "H to 3 Ru"}, "along_the_path": {"before": {"eV_against_the_top_on_the_structures_mesh": -0.93, "parting_C2–H3_Å": 1.09, "bonded": "Ru to 3 Ru; C to 1 Ru (×3)"}, "top": {"eV_against_the_top_on_the_structures_mesh": 0.0, "parting_C2–H3_Å": 1.63, "bonded": "Ru to 3 Ru; C to 2 Ru; H to 1 Ru; C to 1 Ru (×2)"}, "after": {"eV_against_the_top_on_the_structures_mesh": -0.52, "parting_C2–H3_Å": 2.63, "bonded": "Ru to 3 Ru; C to 3 Ru; H to 3 Ru; C to 1 Ru (×2)"}}, "at_the_top": {"bonds_to_the_slab_Å": {"Ru1–Ru(s)": [2.73, 2.77, 2.77], "C2–Ru(s)": [2.16, 2.18], "H3–Ru(s)": [1.65], "C12–Ru(s)": [2.06], "C14–Ru(s)": [2.04]}, "own_bonds_Å": {"Ru1–C5": 2.15, "C2–C5": 1.48, "Ru1–C6": 2.21, "C5–C6": 1.44, "Ru1–C9": 2.25, "C5–C9": 1.42, "Ru1–C12": 2.08, "C12–O13": 1.17, "Ru1–C14": 2.15, "C14–O15": 1.17, "Ru1–C16": 1.9, "C16–O17": 1.15}, "bader_charge_e": -0.15, "bader_charges_e": {"Ru1": 0.64, "C2": -0.29, "C5": -0.05, "C6": -0.12, "C9": -0.1, "C12": 0.79, "O13": -1.07, "C14": 0.79, "O15": -1.07, "C16": 1.01, "O17": -1.08}, "work_function_eV": {"the_layer_alone": 6.42, "with_it": 5.7}, "wavenumbers_cm-1": "825i 65 69 83 99 100 111 140 166 200 220 239 279 292 343 353 358 377 400 428 435 442 460 467 493 526 587 655 737 788 803 882 940 950 970 977 1011 1247 1304 1393 1444 1473 1823 1839 1850 2033 2979 3036 3060 3125 3163", "to_the_nearest_spectators_Å": ["H4–O(l) 2.14", "H4–O(l) 2.24", "H10–O(l) 2.38"], "structure_Å": "Ru1 0.00 0.00 2.26; C2 -2.44 1.45 1.69; H3 -3.30 2.84 1.71; H4 -3.36 0.92 1.94; C5 -1.62 1.27 2.90; C6 -1.80 0.00 3.56; H7 -2.59 -0.67 3.22; H8 -1.52 -0.09 4.61; C9 -0.43 1.95 3.30; H10 -0.09 2.84 2.78; H11 -0.12 1.86 4.34; C12 1.80 0.99 1.94; O13 2.60 1.46 2.66; C14 -0.20 -2.12 2.00; O15 -0.33 -3.00 2.77; C16 0.92 -0.59 3.82; O17 1.48 -0.95 4.75; Ru(s) -0.06 -1.64 0.03; Ru(s) -1.39 0.65 -0.04; Ru(s) 1.30 0.68 -0.04; Ru(s) -2.74 2.95 0.17; O(l) -4.10 -0.92 1.12; O(l) -5.39 1.49 1.19; O(l) 1.33 3.85 1.15"}}, "notes": ["In RPBE the reactant lies above the free molecule at this structure, so barriers and rates from that state mean little there."], "doubts": ["Some of these results are doubtful; see the notes after them."], "notes_on_the_results": {"doubts": ["In rev-vdW-DF2 1 of 5 starts of Ru(tmm)(CO)3* on the clean face didn't stay as they were. The lowest of those became Ru(tmm)(CO)2* + CO*, 0.20 eV below the given state, which may be short-lived."]}, "run_times": ["a search for a fragment's layers with the learned potential PET-MAD (137 atoms): 3,325 s on 16 vCPUs (AMD EPYC).", "anneals by molecular dynamics, and relaxations with a learned potential, and not DFT (116 atoms): 103 s on one shared H100.", "relaxations with a learned potential, and not DFT (116 atoms): 1 s on one shared H100.", "rev-vdW-DF2 relaxation of a slab in our DFT code, 4 runs (116 atoms): 72 to 121 s each on 16 vCPUs (AMD EPYC).", "rev-vdW-DF2 single point on a slab in our DFT code, with a search for lower electronic states, 4 runs (116 to 133 atoms): 77 to 1,006 s each on 16 vCPUs (AMD EPYC).", "a search for a fragment's poses with the learned potential PET-MAD (117 atoms): 906 s on 16 vCPUs (AMD EPYC).", "a search for a step's saddles with the learned potential PET-MAD, 2 runs (117 to 133 atoms): 574 to 830 s each on 16 vCPUs (AMD EPYC).", "a search for a fragment's poses among spectators with the learned potential PET-MAD (133 atoms): 1,175 s on 16 vCPUs (AMD EPYC).", "rev-vdW-DF2 search for a saddle and its ends in our DFT code, with the learned potential PET-MAD choosing the steps (133 atoms): 2,092 s on 16 vCPUs (AMD EPYC).", "r²SCAN+rVV10 single point on a slab in our DFT code, with a search for lower electronic states, 2 runs (116 to 133 atoms): 562 to 572 s each on 16 vCPUs (AMD EPYC).", "optB88-vdW single point on a slab in our DFT code, with a search for lower electronic states, 2 runs (116 to 133 atoms): 109 to 140 s each on 16 vCPUs (AMD EPYC).", "RPBE single point on a slab in our DFT code, with a search for lower electronic states, 2 runs (116 to 133 atoms): 77 to 114 s each on 16 vCPUs (AMD EPYC).", "rev-vdW-DF2 force constants of an adsorbate by finite differences in our DFT code, 3 runs (133 atoms): 1,176 to 1,499 s each on 16 vCPUs (AMD EPYC)."]}